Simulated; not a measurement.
{"formula": "PuCl2F2", "space_group": "Cmmm", "property": "refractive index and optical absorption", "method": {"name": "r²SCAN+rVV10 by independent particles, moved to HSE06's gap, without excitons, local fields, phonons or spin–orbit coupling", "program": "dft", "known_error": "We have no test on magnets, and in our tests on 54 other crystals with direct gaps over 1.2 eV, it missed the refractive index measured below the gap by 3% on average."}, "notes": ["Spin–orbit coupling, which is left out, splits a partly filled f shell, and may change the gap and this spectrum markedly.", "The onsets share the error of HSE06's gap. We have no test on such magnets, and in our tests on four magnetic dioxides of actinides HSE06 missed the measured gap by 0.3 eV on average.", "Coordinates of k are in the reciprocal axes of the conventional cell.", "The remaining notes are on the crystal's structure and ground state.", "A partly filled 5f shell has several states in r²SCAN, and a calculation can end in one that is up to 0.1 eV per atom above the lowest, with another gap and another ranking of the magnetic orders.", "r²SCAN puts the filled 5f levels of plutonium too high and the empty ones too low, so the real gap may be much wider than r²SCAN's, as it was by 1.5 to 2 eV in our tests of three dioxides.", "With spin–orbit coupling a gap in r²SCAN+rVV10 is usually too narrow, so it needn't be nearer the real one than the gap without.", "r²SCAN+rVV10 can choose the wrong magnetic order, or give one to a crystal that really has none."], "caution": "Some of these results are doubtful; see the notes after them.", "values": {"refractive_index_at_long_wavelengths": 1.81, "electronic_permittivity": 3.27, "refractive_index_at_589_nm": 1.85, "refractive_index_at_589_nm_by_polarisation": {"along a": 1.78, "along b": 1.78, "along c": 1.99}, "birefringence_at_long_wavelengths": 0.176, "birefringence_at_589_nm": 0.215, "abbe_number": 22, "onset_of_direct_absorption_at_1_per_μm_eV": 3.14, "onset_above_band_gap_eV": 0.17, "onset_of_direct_absorption_at_10_per_μm_eV": 4.43, "direct_absorption_at_589_nm_per_μm": 0, "efficiency_of_an_ideal_solar_cell_0.5_μm_thick_by_direct_absorption_percent": 2.8}, "structure": {"cell": {"a": 6.686, "b": 7.609, "c": 4.234}, "sites": [["Pu", "2a", 0, 0, 0], ["Cl", "4h", 0.2481, 0, 0.5], ["F", "4i", 0, 0.267, 0]], "relaxed_in": "r²SCAN+rVV10", "starting_structure": "a calculated one from the Alexandria database"}, "ground_state": {"method": "r²SCAN+rVV10", "program": "dft", "energy_above_hull_meV_per_atom": 150, "magnetic_order": "ferromagnetic", "kind_of_order_is_decided_in_this_method": false}, "notes_on_the_results": {"notes": ["Every transition is moved up by 1.61 eV, which makes the least direct gap 3.09 eV, as in HSE06. The band gap in HSE06 is 2.97 eV, and without phonons nothing is absorbed between the two.", "The transition across r²SCAN+rVV10's least direct gap, at a point near k = (0, 0, 0.34), is forbidden or nearly so: its Kane energy 2|p|²/m is under 0.01 eV. No transition at that point up to 3.0 eV higher has a mean Kane energy of 1 eV.", "Some polarisation reaches 1 per μm at 3.11 eV, and at 3.20 eV all of them do, a spread of 0.08 eV. By axis, it is first reached at 3.13 eV along a, 3.11 eV along b and 3.20 eV along c. In between, the strongest absorption falls back to 1.7 per μm, at 3.19 eV.", "Up to 10 eV, the mean ε₂, smoothed by 0.1 eV, has 5 peaks, of which the lowest in energy and the most prominent are 0.64 at 3.6 eV, 1.0 at 4.5 eV, 3.0 at 6.3 eV and 4.2 at 8.4 eV.", "Sunlight (AM1.5G) offers 2.0 mA/cm² above the band gap of 2.97 eV, of which a film 500 nm thick on a mirror, with no reflection at its front, absorbs 1.2 by direct transitions. With only the radiative loss of a perfect absorber with that gap, a film's efficiency would be 2.8%. That is as uncertain as the absorption near the edge.", "The shift exceeds the gap that it corrects, so the strength of the absorption near the edge is uncertain. Where that absorption is strong, the index is uncertain too, even at long wavelengths. In a magnet one shift for all transitions is crude, and those within an ion's own shell, which colour many such crystals, are missing. Local fields would lower the index and the absorption most for light polarised perpendicular to its chains. With Pu, spin–orbit coupling could lower the edge by anything from almost nothing to about 1.2 eV, and no value from this spectrum is corrected for that. If p, d or f levels of Pu form a band edge, spin–orbit coupling mixes them, which can brighten a weak or forbidden transition, though not one that parity forbids, and can shrink the spread between polarisations. r²SCAN+rVV10 misplaces the f levels of Pu, so the transitions from or to them are unreliable.", "The remaining notes are on the crystal's structure and ground state.", "The crystal's relaxation began in space group C2/m with 5 atoms in the primitive cell, and ended within 0.03 Å of the higher symmetry of space group Cmmm.", "The ground state's moments on plutonium are the spins alone, without the orbital moments that spin–orbit coupling brings. The real moments on plutonium, and their order, may be quite different, or they may vanish.", "The magnetic order is undecided, since the lowest states are too close to rank with confidence.", "The gap depends on the order: in r²SCAN+rVV10 and on the same k-points, another state, with opposed spins and no net moment, has a gap that is 0.06 eV wider."]}, "run_times": {"this_property": ["HSE06 single point with band energies, 2 runs (5 atoms, 75 k-points, bands at 8 k-points, spin-polarised): 87 s to 1.7 min each on 16 vCPUs (Intel Xeon).", "PBEsol+U single point, 2 runs (5 atoms, 36 k-points, spin-polarised): 6 to 10 s each on 4 vCPUs (Intel Xeon).", "PBEsol+U search for the lowest filling of the orbitals (5 atoms, 36 k-points, spin-polarised, light settings): 24 s on 4 vCPUs (Intel Xeon).", "r²SCAN+rVV10 single point with independent-particle optics, 2 runs (5 atoms, 360 k-points, spin-polarised): 65 s (1 k-point for the optics, 20 empty bands) and 7.9 min (34 empty bands, k·p interpolation between the k-points) on 4 vCPUs (Intel Xeon).", "Together these used 88 vCPU-minutes."]}}